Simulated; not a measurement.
{"formula": "C24H24O2S6", "space_group": "P-1", "property": "Bader charges", "method": {"name": "r²SCAN+rVV10, with Bader's analysis of the density", "program": "our DFT code", "known_error": "In our tests on over 100 crystals, our DFT code's and VASP's mean charges of an element differed by 0.01 e in the median, and by about 0.3 e at most, in perchlorates, where our DFT code's match a calculation with all the electrons."}, "notes": ["Sites are numbered by element in the order of the structure's list, and are given only where an element's atoms differ by 0.05 e or more.", "A Bader charge is not an oxidation state: in a salt it's usually smaller, and in an alloy it also counts how the atoms share the space.", "Our own script averages the atoms' charges, and gives any maximum of the density on a bond between two like atoms of a non-metal or metalloid to those atoms."], "caution": "The crystal's structure or ground state is in some doubt; see the notes after the results.", "structure": {"cell": {"a": 6.232, "b": 8.571, "c": 11.401, "alpha": 79.26, "beta": 78.87, "gamma": 87.69}, "sites": [["C", "2i", -0.0033, 0.2277, 0.2362], ["C", "2i", 0.0079, 0.9269, 0.6995], ["C", "2i", 0.0815, 0.7835, 0.0583], ["C", "2i", 0.0895, 0.9488, 0.9906], ["C", "2i", 0.1477, 0.2144, 0.5498], ["C", "2i", 0.1958, 0.2657, 0.1573], ["C", "2i", 0.2878, 0.4664, 0.4019], ["C", "2i", 0.2907, 0.9834, 0.9108], ["C", "2i", 0.3358, 0.2947, 0.4547], ["C", "2i", 0.3475, 0.1423, 0.1599], ["C", "2i", 0.439, 0.8599, 0.9098], ["C", "2i", 0.4829, 0.54, 0.3087], ["H", "2i", -0.0009, 0.2146, 0.5121], ["H", "2i", 0.1137, 0.2702, 0.6305], ["H", "2i", 0.1416, 0.6919, 0.7548], ["H", "2i", 0.1438, 0.4708, 0.3592], ["H", "2i", 0.2292, 0.3791, 0.0971], ["H", "2i", 0.2458, 0.5352, 0.4753], ["H", "2i", 0.3266, 0.099, 0.8545], ["H", "2i", 0.3747, 0.2274, 0.3805], ["H", "2i", 0.3701, 0.4658, 0.6516], ["H", "2i", 0.4542, 0.6642, 0.272], ["H", "2i", 0.4822, 0.2901, 0.4954], ["H", "2i", 0.481, 0.5226, 0.7681], ["O", "2i", 0.064, 0.2855, 0.8656], ["S", "2i", 0.2298, 0.0101, 0.5954], ["S", "2i", 0.2366, 0.9763, 0.2636], ["S", "2i", 0.3385, 0.6875, 0.011]], "relaxed_in": "r²SCAN+rVV10", "starting_structure": "a measured one from the Crystallography Open Database"}, "values": {"mean_charges_e": {"C": 0.01, "H": 0.04, "O": -1.19, "S": 0.19}, "charges_of_unlike_sites_e": {"C1": 0.02, "C2": -0.43, "C3": 0.95, "C4": 0.0, "C5": -0.1, "C6": 0.0, "C7": 0.04, "C8": 0.03, "C9": 0.03, "C10": -0.18, "C11": -0.17, "C12": -0.01, "H1": 0.05, "H2": 0.07, "H3": 0.09, "H4": 0.0, "H5": 0.09, "H6": -0.02, "H7": 0.11, "H8": 0.02, "H9": 0.0, "H10": 0.01, "H11": 0.01, "H12": 0.01, "S1": 0.2, "S2": 0.28, "S3": 0.1}, "mean_basin_volumes_Å3": {"C": 9.4, "H": 6.9, "O": 20.2, "S": 25.0}}, "ground_state": {"method": "r²SCAN+rVV10", "program": "our DFT code", "energy_above_hull_meV_per_atom": 155, "magnetic_order": "none"}, "notes_on_the_results": {"notes": ["The remaining notes are on the crystal's structure and ground state.", "In our tests on crystals of molecules, so narrow a gap in r²SCAN+rVV10 was typically 25 to 40% narrower than HSE06's, which may itself be too narrow."]}, "run_times": {"this_property": ["Our DFT code, r²SCAN+rVV10 single point with Bader charges (56 atoms, 72 k-points): 32 s on 16 vCPUs (AMD EPYC)."]}}